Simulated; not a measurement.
{"subject": "Diffusion of one W adatom on one layer of pseudomorphic Mo on Ru(0001)", "series": ["Adatoms on one layer of pseudomorphic Mo on Ru(0001), in which the adatom changes", "W adatoms on Ru(0001), with a pseudomorphic cap beneath them, in which the cap changes"], "substrate": "The cell has Mo₁₆Ru₄₈ and one adatom, in 10.79 × 10.79 Å at 60°, and is 21.9 Å high. It was cut from the hcp crystal (a = 2.697 Å in r²SCAN+rVV10, and r²SCAN+rVV10's c/a of 1.577), with close-packed rows along x, and its lowest 32 atoms are held. The added element's arrangement is a chosen model, begun on the sites that continue the metal's own stacking, and wasn't compared with others, such as mixed, clustered or misfitted ones. The clean slab was relaxed in each semilocal method, also from one random shake, which found nothing lower by over 0.02 eV. No other reconstruction was tried, whatever the real face does.", "method": {"r²SCAN+rVV10": "Plane-wave PAW in the DFT code, with a cutoff of 450 eV (the middle of a smooth one), 3 × 3 k-points centred on Γ, Gaussian smearing of 0.15 eV extrapolated to zero, and a dipole correction. Sites and saddles were run without spin, unless a test of each found a lower magnetic state. Each site and saddle is converged to 0.03 eV/Å on DFT's own forces, and each saddle's DFT curvature along its path is negative or nearly zero, unless a doubt says otherwise. Forces had an SCF tolerance of 1e-6 eV an atom, which is looser than the default. Each energy had the default, and the program's search for lower electronic states.", "PBEsol": "Converged in the same way at its own lattice constant (-0.2%), with a cutoff of 420 eV. Its points began at r²SCAN+rVV10's, and it had no search of its own for other sites or paths.", "RPBE": "Converged in the same way at its own lattice constant (+1.4%), with a cutoff of 420 eV. Its points began at r²SCAN+rVV10's, and it had no search of its own for other sites or paths.", "search": "The learned potential PET-MAD-S v1.6.0 and then PET-OMat-S v1.0.0, corrected to this case's 11 r²SCAN+rVV10 points, proposed the structures. From 6 unlike places it found 1 site and traced 1 path between sites, and 1 exchange with one surface atom, of which DFT followed the lowest if it came within about 0.6 eV of the hops. Every energy here is DFT's, but which sites a saddle joins, and the stability of each point in other directions, rest on that corrected potential. An exchange that DFT didn't follow can still end far below the adatom's lowest site.", "left_out": "The energies have no zero-point or thermal part, and no spin–orbit coupling. The cell is neutral, and the surface has no defects but those named."}, "known_errors": ["No measurement on a strained, capped, alloyed or partly covered metal was compared. Against 87 measured barriers on flat faces, mostly of metals, r²SCAN+rVV10's median error is 26% (0.08 eV), more often too high than too low, which misses our mark of 20%. Between cases that share an adatom or a substrate and differ by over 0.1 eV, it has the right order in 169 of 186 pairs, with a mean error of 47% of the mean difference. The measurements have errors too, and those of different laboratories sometimes differ severalfold. On the 67 that all three have, the median errors are 25% in r²SCAN+rVV10, 26% in PBEsol and 19% in RPBE.", "Against 26 measured adsorption energies of metal atoms, nearly all on metals, r²SCAN+rVV10's median error is 26% (0.53 eV; always guessing the measured median gives 15%), and it binds too strongly in 21. That misses our mark of 10%.", "A harder search from other starts, begun on another potential, was made for 24 random cases of this sort. It changed none of 31 barriers by over 0.03 eV, and 2 more had a value in only one of the searches. Rearranged structures are only met by chance, and it met one over 0.1 eV below the usual search's lowest in 1 of those cases. In one its lowest site was 1.6 eV (20%) higher.", "In 15 random cases on flat metals, two more layers with a finer k-mesh and more vacuum changed barriers by a mean of 0.01 eV (2% of their mean size) and at most 0.03 eV, and adsorption energies by a mean of 0.04 eV (1% or less of their mean size) and at most 0.14 eV. In 1 case the larger cell gave no barrier. In one more the two cells' lowest sites were unlike structures, 2.8 eV apart.", "In 11 random cases on flat metals, a wider cell changed barriers by a mean of 0.01 eV (3% of their mean size) and at most 0.07 eV, and adsorption energies by a mean of 0.04 eV (1% of their mean size) and at most 0.11 eV. In one more the two cells' lowest sites were unlike structures, 1.1 eV apart."], "meanings": "An adsorption energy is from the clean slab and the free atom, and is negative where the atom binds. A barrier for hopping is the highest saddle on the lowest route that was found from the adatom's lowest site to a copy of it, less that site's energy. A structure counts as rearranged, and not as a site, if an atom of the slab has left its place, or if the adatom lies over 2 Å below where it would touch the slab from above (by covalent radii).", "energies_eV": {"barrier for hopping, in the easiest direction": {"r²SCAN+rVV10": 0.285, "PBEsol": 0.315, "RPBE": 0.296}, "adsorption energy": {"r²SCAN+rVV10": -6.63, "PBEsol": -7.413, "RPBE": -6.153}}, "agreement_between_methods": ["The barrier for hopping spans 0.030 eV among these 3 methods, or 10% of their mean size.", "The adsorption energy spans 1.260 eV among these 3 methods, or 19% of their mean size.", "They agree on the sign of each energy that more than one of them gives."], "rates_per_second": {"about": "At 25, 100, 250 and 400 °C, for crossing one copy of that saddle from the site that its barrier counts from, by transition-state theory with no tunnelling or recrossing. Every method takes r²SCAN+rVV10's prefactors, which treat the adatom alone, on a held slab, as a quantum harmonic oscillator. The prefactors haven't been checked against measurements, and an error of 0.1 eV in a barrier changes a rate 49-fold at 25 °C and 5.6-fold at 400 °C.", "hopping, in the easiest direction": {"prefactor": "2.2e12, 2.2e12, 2.2e12, 2.1e12 (from vibrations of 2.4, 2.4 and 5.7 THz at the site, and 2.8 and 5.5 THz across the saddle)", "r²SCAN+rVV10": "3.3e7, 3.1e8, 3.9e9, 1.6e10", "PBEsol": "1.0e7, 1.2e8, 2.0e9, 9.4e9", "RPBE": "2.1e7, 2.2e8, 3.0e9, 1.3e10", "fastest_over_slowest": "3.2, 2.5, 1.9, 1.7"}}, "routes_in_r²SCAN+rVV10": {"barrier for hopping, in the easiest direction": "Routes of this height span the whole plane. On the corrected potential one of them has 1 move, of 2.7 Å, and advances by (2.7, 0.0) Å."}, "sites_and_saddles_in_r²SCAN+rVV10": {"lowest site": {"place": "an hcp hollow (above an atom of the second layer)", "nearest_neighbours_A": "3 Mo at 2.44", "height_over_the_clean_slab's_outermost_atom_A": 1.82, "most_displaced_atom_of_the_slab": "Mo, by 0.08 Å", "adatom's_Bader_charge_e": -0.1, "adatom's_Hirshfeld_moment_muB": 0.0, "change_in_the_work_function_eV": -0.49, "atoms_around_the_adatom_A": "W 0.00 0.00 0.00; Mo 1.41 -0.82 -1.81; Mo -1.41 -0.82 -1.81; Mo 0.00 1.63 -1.81; Mo 2.65 1.53 -1.77; Mo -2.65 1.53 -1.77; Mo 0.00 -3.06 -1.77; Ru 0.00 0.00 -3.98"}, "saddle of the hop": {"energy_over_the_lowest_site_eV": 0.285, "place": "0.3 Å from an fcc hollow (above no atom of the second layer)", "nearest_neighbours_A": "1 Mo at 2.39, 2 Mo at 2.49", "height_over_the_clean_slab's_outermost_atom_A": 1.79, "most_displaced_atom_of_the_slab": "Mo, by 0.27 Å", "adatom's_Bader_charge_e": -0.14, "adatom's_Hirshfeld_moment_muB": 0.0, "change_in_the_work_function_eV": -0.47, "adatom's_rough_share_of_the_motion_along_the_path": 0.7, "atoms_around_the_adatom_A": "W 0.00 0.00 0.00; Mo 0.00 -1.45 -1.90; Mo 1.36 1.13 -1.75; Mo -1.36 1.13 -1.75; Mo 2.66 -1.17 -1.71; Mo -2.66 -1.17 -1.71; Mo 0.00 3.45 -1.78"}}, "clean_surface": {"work_function_eV": {"r²SCAN+rVV10": 5.16, "PBEsol": 5.09, "RPBE": 4.75}, "top_layer's_d_band_centre_from_the_Fermi_level_eV": {"r²SCAN+rVV10": {"Mo": -0.0}}}, "free_atom": {"moment_muB": {"r²SCAN+rVV10": 6.0, "PBEsol": 6.0, "RPBE": 6.0}, "note": "Each is that method's lowest state, while the real atom has 4 unpaired electrons (by ASE's table)."}, "run_times": ["r²SCAN+rVV10 relaxation of a bulk metal in the DFT code (2 atoms): 12 s on 8 vCPUs (AMD EPYC).", "r²SCAN+rVV10 relaxation of a clean slab (64 atoms): 335 s on 16 vCPUs (AMD EPYC).", "search for sites and paths on the learned potential PET-MAD-S v1.6.0 (65 atoms): 226 s on 8 vCPUs (AMD EPYC).", "r²SCAN+rVV10 single points that steer the search in the DFT code, 4 runs (65 atoms): 36 to 302 s each on 16 vCPUs (Intel Xeon, Intel Xeon 6975P-C).", "search for sites and paths on the learned potential PET-OMat-S v1.0.0, corrected to the DFT points so far, 3 runs (65 atoms): 52 to 236 s each on 8 vCPUs (AMD EPYC, Intel Xeon).", "r²SCAN+rVV10 points that settle a minimum, and its search for lower states, in the DFT code (65 atoms): 1,147 s on 16 vCPUs (Intel Xeon).", "r²SCAN+rVV10 points that settle a saddle, and its search for lower states, in the DFT code (65 atoms): 701 s on 16 vCPUs (AMD EPYC).", "r²SCAN+rVV10 single point of a clean slab, with the search for lower states, in the DFT code (64 atoms): 490 s on 16 vCPUs (AMD EPYC).", "r²SCAN+rVV10 states of a free atom in the DFT code (1 atoms): 31 s on 8 vCPUs (AMD EPYC).", "r²SCAN+rVV10 single points for the adatom's vibrations in the DFT code, 2 runs (65 atoms): 207 to 276 s each on 16 vCPUs (Intel Xeon).", "PBEsol relaxation of a bulk metal in the DFT code (2 atoms): 8 s on 8 vCPUs (AMD EPYC).", "PBEsol relaxation of a clean slab, 2 runs (64 atoms): 15 to 205 s each on 16 vCPUs (AMD EPYC).", "PBEsol single point of a clean slab, with the search for lower states, in the DFT code (64 atoms): 226 s on 16 vCPUs (AMD EPYC).", "PBEsol states of a free atom in the DFT code (1 atoms): 13 s on 8 vCPUs (AMD EPYC).", "PBEsol points that settle a minimum, and its search for lower states, in the DFT code (65 atoms): 380 s on 16 vCPUs (Intel Xeon).", "PBEsol points that settle a saddle, and its search for lower states, in the DFT code (65 atoms): 412 s on 16 vCPUs (Intel Xeon 6975P-C).", "RPBE relaxation of a bulk metal in the DFT code (2 atoms): 8 s on 8 vCPUs (AMD EPYC).", "RPBE relaxation of a clean slab, 2 runs (64 atoms): 20 to 212 s each on 16 vCPUs (AMD EPYC).", "RPBE single point of a clean slab, with the search for lower states, in the DFT code (64 atoms): 190 s on 16 vCPUs (AMD EPYC).", "RPBE states of a free atom in the DFT code (1 atoms): 13 s on 8 vCPUs (AMD EPYC).", "RPBE points that settle a minimum, and its search for lower states, in the DFT code (65 atoms): 457 s on 16 vCPUs (AMD EPYC 9755).", "RPBE points that settle a saddle, and its search for lower states, in the DFT code (65 atoms): 412 s on 16 vCPUs (Intel Xeon 6975P-C)."]}